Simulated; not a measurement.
{"formula": "AgBiSnTe3", "space_group": "P2_1/m", "property": "band gap under pressure", "method": {"name": "r²SCAN+rVV10, from cells of slightly less and more volume with the shape and atoms relaxed, at 0 K", "program": "dft", "known_error": "In our tests of r²SCAN on nine mostly stiff crystals without moments, the gap's dE/d ln V was on average 1.0 eV from the measured one and its dE/dP 7 meV per GPa, though a soft crystal's error per GPa can be many times that."}, "notes": ["The remaining notes are on the crystal's structure and ground state.", "The ground state's two gaps alone don't show whether spin–orbit coupling has inverted the bands.", "r²SCAN+rVV10 puts Cu's and Ag's filled d levels too high, so such a compound's gap is typically 0.6 to 1.1 eV too narrow, and can close.", "With spin–orbit coupling a gap in r²SCAN+rVV10 is usually too narrow, unless the bands are inverted, so it needn't be nearer the real one than the gap without."], "caution": "Some of these results are doubtful; see the notes after them.", "structure": {"cell": {"a": 8.696, "b": 4.34, "c": 9.998, "beta": 101.58}, "sites": [["Ag", "2e", 0.0698, 0.25, 0.0822], ["Bi", "2e", 0.6797, 0.25, 0.6425], ["Sn", "2e", 0.1999, 0.25, 0.7872], ["Te", "2e", 0.0738, 0.25, 0.3644], ["Te", "2e", 0.5838, 0.25, 0.3352], ["Te", "2e", 0.729, 0.25, 0.9814]], "relaxed_in": "r²SCAN+rVV10", "starting_structure": "a calculated one from the Alexandria database"}, "values": {"gap_slope_with_pressure_meV_per_GPa": null, "gap_slope_with_log_volume_eV": null, "least_direct_gap_slope_with_log_volume_eV": null, "hydrostatic_bulk_modulus_GPa": 33.7}, "ground_state": {"method": "r²SCAN+rVV10", "program": "dft", "energy_above_hull_meV_per_atom": 58, "band_gap_eV": 0.64, "band_gap_with_spin_orbit_eV": 0.38, "magnetic_order": "none"}, "notes_on_the_results": {"notes": ["With 2% less and more volume (steps of 0.02 in ln V), and the shape and atoms relaxed, the pressure changes by +0.73 and −0.62 GPa, which is a bulk modulus of 33.7 GPa. Each 1% of volume changes a by 0.61%, b by 0.14% and c by 0.19%, and the angles too.", "The r²SCAN+rVV10 gap changes by +3 meV when squeezed and by +8 meV when stretched. Those make no single slope. The squeezed side alone gives a dE/d ln V of −0.15 eV and the stretched side 0.38, and neither counts as a result.", "The least direct gap changes by −44 meV when squeezed and by +53 meV when stretched. Those make no single slope. The squeezed side alone gives a dE/d ln V of 2.20 eV and the stretched side 2.66, and neither counts as a result.", "Its elastic constants didn't settle whether the structure is mechanically stable, and these results are for it with its symmetry kept.", "Spin–orbit coupling may invert the bands, and these values, which leave it out, could then be far off."]}, "run_times": {"this_property": ["r²SCAN+rVV10 relaxation in a fixed cell, 9 runs (12 atoms, 100 k-points): from 14 s (4 steps) to 56 s (7 steps) on 16 vCPUs, summing to 4.8 min.", "r²SCAN+rVV10 single point with band energies, 3 runs (12 atoms, bands at 50 k-points): from 7 s to 12 s (both of those: 72 k-points) on 16 vCPUs, summing to 30 s.", "Together these used 84 vCPU-minutes."]}}